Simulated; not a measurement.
{"material": "amorphous B₆₈H₁₂C₁₁N₉ at 2.025 g/cm³", "family": "covalent amorphous films", "design": {"base": "B", "second": "N", "second_percent": 9, "third": "H", "third_percent": 12, "fourth": "C", "fourth_percent": 11, "packing": 78}, "nominal_atomic_percent": {"B": 68.0, "C": 11.0, "H": 12.0, "N": 9.0}, "method": "Learned potentials (NEPs) cooled 6 melts of about 109 atoms (starting temperature 3000 to 3500 K) at 6.7 to 30 K/ps, at the design's density. Of several coolings of each, the amorphous one of lowest energy was annealed by the learned potential PET-MAD. The amorphous ones were 6 from NEP89. r²SCAN+rVV10 then relaxed each glass's atoms at 0 K. Springs hindered gas molecules from forming while it was hot, and where there is Si they also hinder any O from bonding to C or H. The density is an input. So fast a quench leaves far more dangling bonds than a real film has, and the composition may really crystallise or unmix. VASP then calculated the cells in r²SCAN+rVV10 at one k-point, without spin. A cell counts as relaxed if no force is over 0.15 eV/Å. A learned potential proposes how the ions follow a strain or a field, and directions in which it slides are pinned. That can leave one cell's modulus a fifth too high. The moduli are Voigt's averages, an upper bound. Neighbours are counted within 0.4 Å of the sum of their covalent radii but not across four-membered rings, and their means are over the atoms other than hydrogen. The mean bond length averages each kind of bond's median, and leaves out bonds to hydrogen. The formation energy is from the elements' crystals and molecules, whose runs had their own cutoff and k-meshes, with no correction. The electrons' responses are plain r²SCAN's. The spectrum is of independent electrons on a finer mesh, with the empty bands raised by HSE06's shift. The index is at 633 nm, from ε∞ in a finite field, with that spectrum's dispersion. A defect's absorption can pull a cell's index below √ε∞.", "check_against_measurements": {"summary": "Against measurements on deposited films, at their measured densities, this method's mean error, and its root-mean-square error in a change, were: Young's modulus 15% high and 31% (9 cases, and 4 with no value); index 31% high and 76% (10 cases, and 7 with no value); dielectric constant κ 4% low and 23% (13 cases, and 1 with no value). Over amorphous materials of all sorts, they were 1% high and 2% for 50 bond lengths, and 1% high and 13% for 53 coordination numbers. The index did no better than predicting no change. No formation energy or thermal conductivity was compared.", "properties": {"Young's modulus": {"bar": "missed, with an error in a change of 31%, against a bar of 22% and 143% for predicting no change", "least_change_taken_as_resolved": "37%"}, "dielectric constant κ": {"bar": "missed, with an error in a change of 23%, against a bar of 15% and 40% for predicting no change", "least_change_taken_as_resolved": "27%"}, "mean bond length": {"bar": "missed, with an error in a change of 2.7% among films, against a bar of 2% and 22% for predicting no change", "least_change_taken_as_resolved": "4%"}, "mean coordination number": {"bar": "missed, with an error in a change of 13% (15% among films), against a bar of 10% and 69% for predicting no change", "least_change_taken_as_resolved": "17%"}}, "failed": {"refractive index": "an error in a change of 76%, against a bar of 3.5% and 18% for predicting no change"}}, "caution": "Some of these results are doubtful; see the notes after them.", "density_g_per_cm3": {"mean": 2.025, "standard_error": 0.0, "cells": 6}, "youngs_modulus_gpa": {"mean": 219.405, "standard_error": 3.942, "cells": 6}, "refractive_index": {"mean": 2.946, "standard_error": 0.146, "cells": 2}, "static_dielectric_constant": {"mean": 11.983, "standard_error": 0.241, "cells": 2}, "mean_coordination": {"mean": 4.786, "standard_error": 0.021, "cells": 6}, "mean_bond_length_angstrom": {"mean": 1.717, "standard_error": 0.007, "cells": 6}, "formation_energy_ev_per_atom": {"mean": 0.024, "standard_error": 0.014, "cells": 6}, "pressure_gpa": {"mean": -3.78, "standard_error": 1.172, "cells": 6}, "reuss_lower_bound_on_youngs_modulus_gpa": 205.914, "neighbours": {"B": {"B": {"number": 4.085, "median_distance_angstrom": 1.794}, "C": {"number": 0.564, "median_distance_angstrom": 1.606}, "H": {"number": 0.094, "median_distance_angstrom": 1.203}, "N": {"number": 0.373, "median_distance_angstrom": 1.476}}, "C": {"B": {"number": 3.486, "median_distance_angstrom": 1.606}, "C": {"number": 0.139, "median_distance_angstrom": 1.581}, "H": {"number": 0.403, "median_distance_angstrom": 1.099}, "N": {"number": 0.056, "median_distance_angstrom": 1.325}}, "H": {"B": {"number": 0.538, "median_distance_angstrom": 1.203}, "C": {"number": 0.372, "median_distance_angstrom": 1.099}, "N": {"number": 0.205, "median_distance_angstrom": 1.023}}, "N": {"B": {"number": 2.814, "median_distance_angstrom": 1.476}, "C": {"number": 0.068, "median_distance_angstrom": 1.325}, "H": {"number": 0.271, "median_distance_angstrom": 1.023}}}, "notes_on_the_results": {"remarks": ["Cell 1 gave no response to a field. Its ε∞ was very uneven or far too large, as a level in the gap can make it, and is left out.", "Cell 2 gave no response to a field. Its ε∞ was very uneven or far too large, as a level in the gap can make it, and is left out.", "Cell 4's response to a field is kept, but is doubtful. Its gap in r²SCAN is under 0.25 eV on the spectrum's finer mesh, and defect levels often inflate such a cell's ε∞, which here is 9.3.", "Where a cell's gap on that mesh is over 0.25 eV, ε∞ is 9.6.", "HSE06's highest filled and lowest empty levels at Γ, which may be a defect's, lie 0.95, 0.80, 1.20, 1.04 eV apart in the cells. It puts the six levels on each side of the gap 0.58 eV further apart, on average, than r²SCAN does.", "The cells' own indices are 3.094, 2.803.", "These cells' mean spectrum absorbs at the index's wavelength (α is about 200,000 cm⁻¹), so that figure is the real part."]}, "run_times": ["melt and quenches on learned NEPs in LAMMPS, and an anneal on PET-MAD-S 1.6, 6 runs (106 to 110 atoms): 5,816 to 6,937 s each on 4 vCPUs (AMD EPYC).", "r²SCAN+rVV10 relaxation in VASP, 6 runs (106 to 110 atoms): 526 to 1,326 s each on 16 vCPUs (AMD EPYC, Intel Xeon).", "r²SCAN response to a field in VASP, 4 runs (106 to 110 atoms): 866 to 1,137 s each on 16 vCPUs (AMD EPYC).", "r²SCAN+rVV10 force constants in VASP, 4 runs (106 to 110 atoms): 509 to 651 s each on 16 vCPUs (AMD EPYC).", "r²SCAN+rVV10 elastic constants in VASP, 6 runs (106 to 110 atoms): 669 to 1,182 s each on 16 vCPUs (AMD EPYC, Intel Xeon).", "HSE06 levels in VASP, 4 runs (106 to 110 atoms): 73 to 122 s each on 16 vCPUs (AMD EPYC).", "r²SCAN optical spectrum in VASP, 4 runs (106 to 110 atoms): 195 to 362 s each on 16 vCPUs (AMD EPYC, Intel Xeon)."]}